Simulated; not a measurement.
{"formula": "Ca2Y3Pt2", "space_group": "C2/m", "property": "Bader charges", "method": {"name": "r²SCAN, with Bader's analysis of the density", "program": "our DFT code", "known_error": "In our tests on over 100 crystals, our DFT code's and VASP's mean charges of an element differed by 0.01 e in the median, and by about 0.3 e at most, in perchlorates, where our DFT code's match a calculation with all the electrons."}, "notes": ["A Bader charge is not an oxidation state: in a salt it's usually smaller, and in an alloy it also counts how the atoms share the space.", "Our own script averages the atoms' charges, and gives any maximum of the density on a bond between two like atoms of a non-metal or metalloid to those atoms.", "Electrons between the atoms, as in an electride, count as an atom's unless the density has a maximum there.", "The values leave out spin–orbit coupling."], "values": {"mean_charges_e": {"Ca": 1.24, "Y": 0.96, "Pt": -2.68}, "mean_basin_volumes_Å3": {"Ca": 17.4, "Y": 26.5, "Pt": 41.9}}, "structure": {"cell": {"a": 12.688, "b": 3.875, "c": 9.205, "beta": 118.94}, "sites": [["Ca", "4i", 0.3317, 0, 0.1957], ["Y", "2a", 0, 0, 0], ["Y", "4i", 0.1198, 0, 0.4361], ["Pt", "4i", 0.3356, 0, 0.7546]], "relaxed_in": "r²SCAN", "starting_structure": "a calculated one from the Alexandria database"}, "ground_state": {"method": "r²SCAN", "program": "our DFT code", "energy_above_hull_meV_per_atom": 32, "magnetic_order": "none"}, "run_times": {"this_property": ["Our DFT code, r²SCAN single point with Bader charges (7 atoms, 432 k-points): 28 s on 4 vCPUs (AMD EPYC)."]}}